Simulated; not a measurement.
{"formula": "CdS", "space_group": "P6_3mc", "property": "refractive index and optical absorption", "method": {"name": "r²SCAN+rVV10 by independent particles, moved to HSE06's gap, without excitons, local fields, phonons or spin–orbit coupling", "program": "dft", "known_error": "In our tests on 54 crystals with direct gaps over 1.2 eV, it missed the refractive index measured below the gap by 3% on average, while Abbe numbers were about a quarter too high, and absorption near the edge was often only half the measured."}, "notes": ["The onsets share the error of HSE06's gap. In our tests on 150 semiconductors to which it gave 1 to 4 eV, HSE06 missed the measured gap by 0.3 eV on average, and was up to about 1 eV too narrow in ionic ones.", "The remaining notes are on the crystal's structure and ground state.", "A crystal with this formula and space group has been made, but this one began from another, predicted structure, and needn't have the same arrangement of atoms.", "The gap in r²SCAN+rVV10 is typically 20 to 30% too narrow, by our tests."], "structure": {"cell": {"a": 4.139, "c": 20.245}, "sites": [["Cd", "2a", 0, 0, 0], ["Cd", "2b", "1/3", "2/3", 0.1665], ["Cd", "2b", "1/3", "2/3", 0.8332], ["S", "2a", 0, 0, 0.1252], ["S", "2b", "1/3", "2/3", 0.2917], ["S", "2b", "1/3", "2/3", 0.9584]], "relaxed_in": "r²SCAN+rVV10", "starting_structure": "a calculated one from the Alexandria database"}, "values": {"refractive_index_at_long_wavelengths": 2.29, "electronic_permittivity": 5.25, "refractive_index_at_589_nm": 2.51, "birefringence_at_long_wavelengths": 0.002, "birefringence_at_589_nm": 0.003, "abbe_number": null, "onset_of_direct_absorption_at_1_per_μm_eV": 2.19, "onset_above_band_gap_eV": 0.02, "onset_of_direct_absorption_at_10_per_μm_eV": 3.42, "direct_absorption_at_589_nm_per_μm": 0, "efficiency_of_an_ideal_solar_cell_0.5_μm_thick_by_direct_absorption_percent": 18.4}, "measured": ["Measured on CdS (wurtzite, P63mc): electronic permittivity 5.2 (averaged).", "Measured on CdS (wurtzite, P63mc): electronic permittivity 5.4.", "Measured on CdS (phase not stated): refractive index 2.5 (average).", "Measured on CdS (greenockite, P63mc): refractive index 2.5.", "Measured on CdS (wurtzite, P63mc): refractive index 2.506 (at 589 nm, 293 K).", "Measured on CdS (hexagonal, P63mc): size of the birefringence 0.023 (at 589 nm)."], "ground_state": {"method": "r²SCAN+rVV10", "program": "dft", "energy_above_hull_meV_per_atom": 0, "magnetic_order": "none"}, "notes_on_the_results": {"notes": ["Every transition is moved up by 0.62 eV, which makes the least direct gap 2.17 eV, as in HSE06. That is also its band gap.", "The transition across r²SCAN+rVV10's least direct gap, at Γ, is allowed: its Kane energy 2|p|²/m is 8.61 eV, as a mean over polarisations (8.5 across c and 8.8 along c). That is summed over the 3 transitions within about 0.03 eV of the lowest.", "The polarisations' onsets lie close together: their spread, from where one reaches 1 per μm to where all do, is 0.01 eV.", "Up to 9 eV, the mean ε₂, smoothed, has peaks of 5.4 at 5.2 eV, 8.0 at 6.7 eV, 7.6 at 7.4 eV and 7.5 at 8.5 eV.", "The mean index rises by 0.1068 from 656 to 486 nm, for an Abbe number of 14.2, which doesn't count, since the crystal absorbs at or near those wavelengths.", "Sunlight (AM1.5G) offers 11.2 mA/cm² above the band gap of 2.17 eV, of which a film 500 nm thick on a mirror, with no reflection at its front, absorbs 10.7. With only the radiative loss of a perfect absorber with that gap, a film's efficiency would be 18.4%."]}, "run_times": {"this_property": ["HSE06 single point (12 atoms, 72 k-points): 38 s on 16 vCPUs (AMD EPYC).", "r²SCAN+rVV10 single point with independent-particle optics, 2 runs (12 atoms, 98 k-points): 30 s (1 k-point for the optics, 22 empty bands) and 9.0 min (55 empty bands) on 4 vCPUs (Intel Xeon).", "Together these used 48 vCPU-minutes."]}}